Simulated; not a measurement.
{"formula": "BaGd2O4", "space_group": "Fd-3m", "property": "refractive index and optical absorption", "method": {"name": "r²SCAN by independent particles, moved to HSE06's gap, without excitons, local fields, phonons or spin–orbit coupling", "program": "dft", "known_error": "We have no test on magnets, and in our tests on 54 other crystals with direct gaps over 1.2 eV, it missed the refractive index measured below the gap by 3% on average."}, "notes": ["In a magnet one shift for all transitions is crude, and those within an ion's own shell, which colour many such crystals, are missing. r²SCAN misplaces the f levels of Gd, so the transitions from or to them are unreliable.", "The remaining notes are on the crystal's structure and ground state.", "The gap in r²SCAN is typically 20 to 30% too narrow, by our tests.", "r²SCAN can choose the wrong magnetic order, or give one to a crystal that really has none."], "caution": "Some of these results are doubtful; see the notes after them.", "structure": {"origin_choice": 2, "cell": {"a": 10.088}, "sites": [["Ba", "8a", 0.125, 0.125, 0.125], ["Gd", "16d", 0.5, 0.5, 0.5], ["O", "32e", 0.2698, 0.2698, 0.2698]], "relaxed_in": "r²SCAN", "starting_structure": "a calculated one from the Open Quantum Materials Database"}, "values": {"refractive_index_at_long_wavelengths": 1.92, "electronic_permittivity": 3.67, "refractive_index_at_589_nm": 1.95, "abbe_number": 35, "onset_of_direct_absorption_at_1_per_μm_eV": 4.96, "onset_above_band_gap_eV": 0.47, "onset_of_direct_absorption_at_10_per_μm_eV": 5.46, "direct_absorption_at_589_nm_per_μm": 0, "efficiency_of_an_ideal_solar_cell_0.5_μm_thick_by_direct_absorption_percent": 0.0}, "ground_state": {"method": "r²SCAN", "program": "dft", "energy_above_hull_meV_per_atom": 28, "magnetic_order": "antiferromagnetic"}, "notes_on_the_results": {"notes": ["Every transition is moved up by 1.01 eV, which makes the least direct gap 4.89 eV, as in HSE06. The band gap in HSE06 is 4.50 eV, and without phonons nothing is absorbed between the two.", "The transition across r²SCAN's least direct gap, at Γ, is weak: its Kane energy 2|p|²/m is 0.87 eV, as a mean over polarisations. That is summed over the 2 transitions within about 0.03 eV of the lowest. The first transition at that point whose mean Kane energy is 1 eV or more lies 0.06 eV higher.", "Some polarisation reaches 1 per μm at 4.95 eV, and at 5.07 eV all of them do, a spread of 0.12 eV.", "Up to 12 eV, the mean ε₂, smoothed, has peaks of 3.5 at 6.7 eV, 4.7 at 8.4 eV and 4.0 at 10.3 eV.", "The order of its spins splits polarisations that the given structure makes alike, so the spread of the onsets is unsure, and the birefringence may owe something to that order.", "The onsets share the error of HSE06's gap. In our tests on crystals other than halides to which it gave 4 to 6 eV, HSE06 missed 14 measured band gaps by 0.4 eV on average, nearly always too narrow, and 28 edges of absorption by as much, either way.", "The remaining notes are on the crystal's structure and ground state.", "The crystal lies 28 meV per atom above another structure of this formula, one from the Materials Project in space group Pnma."]}, "run_times": {"this_property": ["HSE06 single point with band energies (14 atoms, 3×3×3 k-mesh, bands at 2 k-points, spin-polarised): 1.7 min on 16 vCPUs (AMD EPYC).", "r²SCAN single point with independent-particle optics, 2 runs (14 atoms, 6×6×6 k-mesh, spin-polarised): 43 s (1 k-point for the optics, 86 empty bands) and 8.1 min (109 empty bands) on 16 vCPUs (AMD EPYC).", "Together these used 2.8 vCPU-hours."]}}